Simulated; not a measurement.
{"formula": "K3GaF6", "space_group": "P2_1/c", "property": "band gap", "method": {"name": "HSE06, without phonons or spin–orbit coupling, but for the values that name the coupling", "program": "dft"}, "notes": ["Coordinates of k are in the reciprocal axes of the conventional cell."], "values": {"band_gap_eV": 8.5, "gap_type": "indirect", "valence_top_at": "zone-boundary point k = (0, 0.5, 0.5)", "conduction_bottom_at": "Γ", "least_direct_gap_eV": 8.57, "least_direct_gap_at": "Γ", "band_gap_with_spin_orbit_eV": 8.49}, "structure": {"cell": {"a": 6.03, "b": 6.216, "c": 10.513, "beta": 125.17}, "sites": [["K", "2a", 0, 0, 0], ["K", "4e", 0.2363, 0.0477, 0.7494], ["Ga", "2d", 0.5, 0, 0.5], ["F", "4e", 0.2064, 0.1715, 0.4613], ["F", "4e", 0.282, 0.7484, 0.4468], ["F", "4e", 0.375, 0.0344, 0.2892]], "relaxed_in": "r²SCAN", "starting_structure": "a calculated one from the Open Quantum Materials Database"}, "ground_state": {"method": "r²SCAN", "program": "dft", "energy_above_hull_meV_per_atom": 0, "band_gap_eV": 7.11, "magnetic_order": "none"}, "notes_on_the_results": {"notes": ["The gap with spin–orbit coupling is HSE06's, less the 0.01 eV that the coupling takes from the gap in r²SCAN on this structure."], "on_the_method": {"known_error": "In our tests on 19 halides to which it gave over 6 eV, HSE06 was 2 eV narrower than the measured gap on average."}}, "run_times": {"this_property": ["HSE06 single point with band energies (20 atoms, 18 k-points, bands at 6 k-points): 14 s on 16 vCPUs (AMD EPYC).", "r²SCAN+SOC single point with band energies (20 atoms, 36 k-points, with a search for the band edges over many further k-points): 22 s on 16 vCPUs (AMD EPYC).", "Together these used 9.6 vCPU-minutes.", "Of these, the runs added for a study of the band edges with spin–orbit coupling (methods run: r²SCAN+SOC) used 5.9 vCPU-minutes.", "A calculation may also rest on runs that weren't added for it."]}}